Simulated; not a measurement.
{"formula": "Sr9Co2Mn5O21", "space_group": "C2/c", "property": "band gap and magnetic moments under pressure", "method": {"name": "r²SCAN+U (U = 2.3 eV on Co and 1.7 eV on Mn), from cells of slightly less and more volume with the shape and atoms relaxed, at 0 K", "program": "dft", "known_error": "In our tests of r²SCAN on nine mostly stiff crystals without moments, the gap's dE/d ln V was on average 1.0 eV from the measured one and its dE/dP 7 meV per GPa, though a soft crystal's error per GPa can be many times that, and those tests say nothing of a magnet's slopes."}, "notes": ["The remaining notes are on the crystal's structure and ground state.", "In our tests on oxides, the gap in r²SCAN with a U missed measured ones by 0.5 eV on average, and was about as often too wide as too narrow.", "r²SCAN+U can choose the wrong magnetic order, or give one to a crystal that really has none.", "With a U, an order of the d orbitals can distort a crystal far more than it really does."], "caution": "Some of these results are doubtful; see the notes after them.", "values": {"gap_slope_with_pressure_meV_per_GPa": 6.3, "gap_slope_with_log_volume_eV": -0.71, "least_direct_gap_slope_with_log_volume_eV": -0.66, "log_moment_slope_with_log_volume": 0.24, "hydrostatic_bulk_modulus_GPa": 112}, "structure": {"cell": {"a": 16.623, "b": 9.592, "c": 13.204, "beta": 114.78}, "sites": [["Sr", "4e", 0, 0.574, 0.25], ["Sr", "8f", 0.0659, 0.0719, 0.9147], ["Sr", "8f", 0.1105, 0.3936, 0.0846], ["Sr", "8f", 0.1615, 0.0874, 0.2497], ["Sr", "8f", 0.2091, 0.428, 0.4139], ["Co", "8f", 0.1102, 0.2484, 0.5729], ["Mn", "4c", 0.25, 0.25, 0], ["Mn", "8f", 0.035, 0.2492, 0.3566], ["Mn", "8f", 0.1799, 0.2515, 0.7903], ["O", "4e", 0, 0.0975, 0.25], ["O", "8f", 0.0142, 0.165, 0.0546], ["O", "8f", 0.0621, 0.4096, 0.4465], ["O", "8f", 0.0758, 0.3248, 0.2503], ["O", "8f", 0.0785, 0.1601, 0.7026], ["O", "8f", 0.1355, 0.3143, 0.9024], ["O", "8f", 0.1413, 0.4071, 0.705], ["O", "8f", 0.1471, 0.1729, 0.4467], ["O", "8f", 0.2097, 0.1585, 0.0977], ["O", "8f", 0.2263, 0.0957, 0.9016], ["O", "8f", 0.233, 0.1899, 0.7023]], "relaxed_in": "r²SCAN+U (U = 2.3 eV on Co and 1.7 eV on Mn)", "starting_structure": "a calculated one from the Materials Project"}, "ground_state": {"method": "r²SCAN+U", "program": "dft", "energy_above_hull_meV_per_atom": 2, "band_gap_eV": 2.51, "magnetic_order": "antiferromagnetic", "kind_of_order_is_decided_in_this_method": false}, "notes_on_the_results": {"notes": ["With 2% less and more volume (steps of 0.02 in ln V), and the shape and atoms relaxed, in the same magnetic order, the pressure changes by +2.35 and −2.12 GPa, which is a bulk modulus of 112 GPa. Each 1% of volume changes a by 0.38%, b by 0.38% and c by 0.26%, and the angles too.", "The r²SCAN+U gap changes by +14 meV when squeezed and by −15 meV when stretched, so dE/d ln V is −0.71 eV and dE/dP is 6.3 meV per GPa.", "The least direct gap changes by +12 meV when squeezed and by −14 meV when stretched, so its dE/d ln V is −0.66 eV and its dE/dP is 5.9 meV per GPa.", "The integral of the spin density's size, which is 0.60 μB per atom, changes by −0.48% when squeezed and by +0.48% when stretched, so d ln m/d ln V is 0.24.", "A slope of under 1 eV in the volume is within the method's error, so even its sign is unsure.", "The remaining notes are on the crystal's structure and ground state.", "The crystal's relaxation began in space group R-3c with 74 atoms in the primitive cell, and didn't keep that symmetry.", "The magnetic order is undecided, since the lowest states are too close to rank with confidence."]}, "run_times": {"this_property": ["r²SCAN+U relaxation in a fixed cell, 7 runs (148 atoms, 24 k-points, spin-polarised): from 5.3 min (1 step) to 30 min (7 steps) on 16 vCPUs (AMD EPYC), summing to 2.0 h.", "r²SCAN+U single point with band energies, 3 runs (148 atoms, 24 k-points, spin-polarised): from 6.7 min to 7.3 min (both of those: bands at 26 k-points) on 16 vCPUs (AMD EPYC), summing to 21 min.", "Together these used 38 vCPU-hours."]}}